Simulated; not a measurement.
{"step": "Ti(C2H5)(CH3)Cl2* → Ti(CH3)Cl2* + C2H5*", "face": "Al₃Ti(110)", "about": "Part of a network of reactions for the thermal atomic layer deposition of Al3Ti on itself. The slab was cut from the crystal at rev-vdW-DF2's lattice (a = 3.833, c = 8.610 Å), and is 8.1 Å thick, with its lowest 57% of atoms held and Al outermost. In rev-vdW-DF2 it had the lowest surface energy of 23 endings of 9 low-index faces that aren't polar, each in its smallest cell, at chemical potentials midway between those of the film's equilibria with its two neighbouring solids. In rev-vdW-DF2's tests of this slab with Cl, CO and an adatom, a finer k-mesh than the energies' moved an energy of adsorption by up to 0.03 eV (1.9%), a wider cell (where the site was the same) by 0.007 eV (0.5%), and more held layers by 0.07 eV (4.5%), where the percentages are of those energies' mean size.", "method": "Plane-wave PAW DFT in our DFT code. rev-vdW-DF2 made the structures and vibrations, from starts that learned potentials proposed, and r²SCAN+rVV10, optB88-vdW and RPBE are single points on those structures. optB88-vdW is close kin to rev-vdW-DF2, so their agreement shows little, and RPBE has no dispersion, so it binds large fragments too weakly. A star marks what is adsorbed. Each fragment is alone in its cell on a clean face, where a film that grows is crowded and rough. Energies are electronic, with no zero-point energy unless they say so. The slab is Al66Ti18, with its lowest 48 atoms held, in a cell of 1.40 nm² by 25 Å, with a dipole correction. Its k-mesh is 2×2 shifted for structures and 3×3 shifted for energies, which are extrapolated from a Gaussian smearing of 0.2 eV. Each energy had a search for lower electronic states. rev-vdW-DF2's also tested for a magnet, and the other methods have spin only where it found one. Wavenumbers are with the slab held still, so by the reduced mass the stretch of a bond to one of its atoms is too low, by up to about half where that atom is much the lighter. Reactants and products are each at their lowest found, and apart, from runs that aren't among those timed here. Atoms count as bonded within 1.22 times the sum of their covalent radii plus 0.1 Å, and hollows of different stacking aren't told apart.", "search": "The learned potential PET-MAD began 18 scans and 40 guesses with the bonds half made, and refined the lowest, which it also tried at 24 other places. Another learned potential climbed from 32 copies of the lowest tops. DFT tried 3 of the lowest paths, and a lower one may exist. Moves between sites and conformers are taken to be faster than the step. One calculator jumped between all these structures, which is the likely cause of any warning on its trajectory's energy.", "known_errors": ["Against 15 barriers of small molecules on Ru, Rh, Ir and NiAl, derived from measurements (three are those of functionals that match molecular beams, one of them RPBE), the mean absolute error was 0.41 eV (46% of the mean size) in rev-vdW-DF2, 0.50 (55%) in r²SCAN+rVV10, 0.35 (39%) in optB88-vdW and 0.16 (18%) in RPBE. On average rev-vdW-DF2 put the 7 from the gas 0.56 eV (77%) too low, the 5 splittings on the surface 0.29 eV (31%) too low and the 3 recombinations 0.28 eV (22%) too high. In rev-vdW-DF2, 29 differences between them of over 0.2 eV (0.87 on average) were 58% off, and 86% had the right sign. So rev-vdW-DF2 missed our pass mark (0.2 eV and 25%, with differences under 50% off and 85% right in sign). RPBE met it. Trends between faces are barely tested. No measured case had a halogen, a precursor or a large ligand, or was on Mo or a silicide.", "In all 26 whole reactions that were checked against tabulated enthalpies (of metal halides, carbonyls and RuO₄), all four methods put the way from the gaseous precursor to the film too far uphill, by a mean 1.6 to 1.9 eV a molecule (47% to 57% of the mean size). Their spread doesn't show this error, and how it's shared among the steps is unknown.", "A random 162 steps were searched again on PET-MAD alone, about three times as hard and from another seed. In rev-vdW-DF2 its top was over 0.1 eV lower (about 14% of a typical barrier) in 24, and that much higher in 11. Only 10 of the lower ones were converged saddles that lead to the products, and those were at most 0.5 eV lower.", "As a test of the program alone, VASP made r²SCAN+rVV10 single points on the same structures for 1099 steps of smaller fragments without spin. Its barriers differed from our DFT code's by a mean 0.004 eV (0.6% of their mean size), and by at most 0.03."], "outcome": "The top is a saddle that was converged on DFT's forces, with a negative curvature along its mode. DFT relaxations from its two sides gave the structures before and after it. Those could stop at 0.05 eV/Å, so either may be a shelf and no true minimum.", "top_above_the_reactants_eV": {"rev-vdW-DF2": 0.6, "r²SCAN+rVV10": 0.6, "optB88-vdW": 0.61, "RPBE": 0.47, "range": "0.14 eV, 25% of their mean size (0.01 eV without RPBE)"}, "reaction_energy_eV": {"rev-vdW-DF2": 0.28, "r²SCAN+rVV10": 0.23, "optB88-vdW": 0.25, "RPBE": -0.03, "range": "0.31 eV, 157% of their mean size (0.05 eV without RPBE)", "signs": "too near zero to tell"}, "rates": {"about": "By transition-state theory, at kT/h over the highest in free energy of the top and the two sides, with no tunnelling, diffusion or count of equivalent paths. Where two fragments meet, a constant is per site, and is to be multiplied by both coverages. The adsorbate's atoms vibrate harmonically on a rigid slab, with imaginary modes and those under 50 cm⁻¹ raised to that, which understates the entropy of what is loosely bound.", "°C": [200, 300, 400], "forward": {"rev-vdW-DF2_zero_point_change_to_the_top_eV": -0.07, "rev-vdW-DF2_prefactor_over_the_top_at_300_°C_per_s": "6.2e+13", "log10_rate_constant_per_s": {"rev-vdW-DF2": [8.0, 9.1, 9.9], "r²SCAN+rVV10": [8.0, 9.1, 9.8], "optB88-vdW": [7.9, 9.0, 9.8], "RPBE": [9.5, 10.3, 10.9], "range": [1.6, 1.3, 1.1], "range_without_RPBE": [0.1, 0.1, 0.1]}}, "backward": {"rev-vdW-DF2_zero_point_change_to_the_top_eV": -0.04, "rev-vdW-DF2_prefactor_over_the_top_at_300_°C_per_s": "3.1e+12", "log10_rate_constant_per_s": {"rev-vdW-DF2": [9.5, 10.0, 10.4], "r²SCAN+rVV10": [8.9, 9.5, 10.0], "optB88-vdW": [9.0, 9.7, 10.1], "RPBE": [7.6, 8.5, 9.1], "range": [1.9, 1.5, 1.3], "range_without_RPBE": [0.6, 0.5, 0.4]}}}, "in_rev-vdW-DF2": {"apart": {"Ti(C2H5)(CH3)Cl2*": "Ti to 4 Al and 1 Ti; C to 1 Al (×2); Cl to 1 Al (×2)", "Ti(CH3)Cl2*": "Ti to 4 Al and 1 Ti; C to 1 Al; Cl to 1 Al (×2)", "C2H5*": "C to 1 Al"}, "along_the_path": {"before": {"eV_against_the_top_on_the_structures_mesh": -0.62, "parting_Ti1–C2_Å": 2.46, "bonded": "Ti to 4 Al and 1 Ti; C to 1 Al (×2); Cl to 1 Al (×2)"}, "top": {"eV_against_the_top_on_the_structures_mesh": 0.0, "parting_Ti1–C2_Å": 3.79, "bonded": "Ti to 4 Al and 1 Ti; C to 2 Al; C to 1 Al; Cl to 1 Al (×2)"}, "after": {"eV_against_the_top_on_the_structures_mesh": -0.3, "parting_Ti1–C2_Å": 4.89, "bonded": "Ti to 4 Al and 1 Ti; C to 1 Al (×2); Cl to 1 Al (×2)"}}, "at_the_top": {"bonds_to_the_slab_Å": {"Ti1–Ti(s)": [2.67], "Ti1–Al(s)": [2.68, 2.89, 2.97, 3.17], "C2–Al(s)": [2.23, 2.26], "C9–Al(s)": [2.19], "Cl13–Al(s)": [2.57], "Cl14–Al(s)": [2.48]}, "own_bonds_Å": {"C2–C5": 1.53, "Ti1–C9": 2.25, "Ti1–Cl13": 2.35, "Ti1–Cl14": 2.39}, "bader_charge_e": -1.83, "bader_charges_e": {"Ti1": 1.13, "C2": -0.84, "C5": 0.03, "C9": -0.72, "Cl13": -0.72, "Cl14": -0.76}, "work_function_eV": {"clean": 4.3, "with_it": 4.09}, "d_band_centre_of_the_bonded_atoms_when_clean_eV": 1.23, "largest_move_of_a_slab_atom_Å": 0.12, "wavenumbers_cm-1": "86i 55 65 82 104 109 118 137 142 152 163 167 204 220 271 300 314 328 338 400 554 623 849 929 981 1145 1185 1193 1335 1354 1364 1382 1430 1435 2832 2841 2883 2921 2944 2986 2989 2991", "structure_Å": "Ti1 0.00 0.00 1.42; C2 -2.92 2.39 1.83; H3 -2.10 1.75 2.22; H4 -3.78 1.76 2.12; C5 -2.93 3.72 2.59; H6 -2.03 4.31 2.38; H7 -3.79 4.35 2.29; H8 -2.99 3.56 3.68; C9 1.43 -1.54 2.22; H10 1.61 -2.62 2.35; H11 0.75 -1.28 3.05; H12 2.39 -1.02 2.39; Cl13 -1.88 -1.02 2.39; Cl14 0.96 1.90 2.51; Ti(s) -0.20 0.20 -1.23; Al(s) -1.60 -1.96 0.01; Al(s) 1.16 2.38 0.08; Al(s) 1.20 -2.00 0.09; Al(s) -1.63 2.33 0.01; Al(s) -4.26 2.33 0.01"}}, "doubts": ["Some of these results are doubtful; see the notes after them."], "notes_on_the_results": {"doubts": ["Ti(CH3)Cl2* has a moment in r²SCAN+rVV10 that differs from rev-vdW-DF2's by over 2 μB, so that energy may include the slab's own magnetism."]}, "run_times": ["a search for a fragment's poses with the learned potential PET-MAD (98 atoms): 1,459 s on 16 vCPUs (Intel Xeon).", "a search for a step's saddles with the learned potential PET-MAD (98 atoms): 1,358 s on 16 vCPUs (Intel Xeon).", "rev-vdW-DF2 search for a saddle and its ends in our DFT code, with the learned potential PET-MAD choosing the steps (98 atoms): 607 s on 16 vCPUs (AMD EPYC).", "rev-vdW-DF2 relaxation of a slab in our DFT code (84 atoms): 22 s on 16 vCPUs (AMD EPYC).", "rev-vdW-DF2 single point on a slab in our DFT code, with a search for lower electronic states, 3 runs (84 to 98 atoms): 16 to 236 s each on 16 vCPUs (AMD EPYC).", "r²SCAN+rVV10 single point on a slab in our DFT code, with a search for lower electronic states, 2 runs (84 to 98 atoms): 87 to 122 s each on 16 vCPUs (AMD EPYC).", "optB88-vdW single point on a slab in our DFT code, with a search for lower electronic states, 2 runs (84 to 98 atoms): 23 to 35 s each on 16 vCPUs (AMD EPYC).", "RPBE single point on a slab in our DFT code, with a search for lower electronic states, 2 runs (84 to 98 atoms): 21 to 50 s each on 16 vCPUs (AMD EPYC, Intel Xeon).", "searches for saddles and their ends with a learned potential, and not DFT (98 atoms): 23 s on one shared H100.", "rev-vdW-DF2 force constants of an adsorbate by finite differences in our DFT code, 3 runs (98 atoms): 349 to 414 s each on 16 vCPUs (AMD EPYC)."]}